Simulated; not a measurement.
{"fragment": "CH3CH2C(O)CHCHCHCH", "formula": "C7H9O", "face": "Mo(110)", "about": "Part of a network of reactions for the thermal atomic layer deposition of Mo on itself. The slab was cut from the crystal at rev-vdW-DF2's lattice (a = 3.149 Å), and is 6.7 Å thick, with its lowest 50% of atoms held. In rev-vdW-DF2's tests of this slab with Cl, CO and an adatom, a finer k-mesh than the energies' moved an energy of adsorption by up to 0.03 eV (1.5%), a wider cell (where the site was the same) by 0.02 eV (0.8%), and more held layers by 0.02 eV (0.9%), where the percentages are of those energies' mean size. ", "method": "Plane-wave PAW DFT. rev-vdW-DF2 made the structures and vibrations, from starts that learned potentials proposed, and r²SCAN+rVV10, optB88-vdW and RPBE are single points on those structures. optB88-vdW is close kin to rev-vdW-DF2, so their agreement shows little, and RPBE has no dispersion, so it binds large fragments too weakly. A star marks what is adsorbed. Each fragment is alone in its cell on a clean face, where a film that grows is crowded and rough. Energies are electronic, with no zero-point energy unless they say so. The slab is Mo64, with its lowest 32 atoms held, in a cell of 1.12 nm² by 25 Å, with a dipole correction. Its k-mesh is 2×2 shifted for structures and 3×3 for energies, which are extrapolated from a Gaussian smearing of 0.2 eV. Each energy had a search for lower electronic states. rev-vdW-DF2's also tested for a magnet, and the other methods have spin only where it found one. Free molecules and solids were relaxed in rev-vdW-DF2 too, in cells and meshes of their own, and each method has one cutoff for them and the slab. Atoms count as bonded within 1.22 times the sum of their covalent radii plus 0.1 Å, and hollows of different stacking aren't told apart. Wavenumbers are with the slab held still, so by the reduced mass the stretch of a bond to one of its atoms is too low, by up to about half where that atom is much the lighter.", "search": "The learned potential PET-MAD relaxed 112 starts, which were made by docking it at random sites. It then tried 96 changes to the lowest. Another learned potential relaxed 144 more starts. DFT relaxed 5 of the proposed structures.", "known_errors": ["Against 9 binding energies of H, O and small molecules on Ru, Rh and Ir, derived from measurements, the mean absolute error was 0.33 eV (29% of the mean size) in rev-vdW-DF2, 0.49 (43%) in r²SCAN+rVV10, 0.33 (29%) in optB88-vdW and 0.29 (25%) in RPBE. In rev-vdW-DF2, all of them were too strong. RPBE's error is mostly that of NH₃ and two alkanes, which it binds too weakly or not at all. In rev-vdW-DF2, 7 differences between them of over 0.2 eV (0.61 on average) were 25% off, and 100% had the right sign. So rev-vdW-DF2 missed our pass mark (0.2 eV and 25%, with differences under 50% off and 85% right in sign). Trends between faces are barely tested. No measured case had a halogen, a precursor or a large ligand, or was on Mo or a compound.", "A random 75 early fragments were searched again, about three times as hard and from another seed. In rev-vdW-DF2 that found a state over 0.1 eV lower (3% of a mean formation energy) in 6 of them, by at most 0.8 eV. The larger ones among them had had about 50 to 65 starts on PET-MAD, where later ones have 112."], "first_starts_that_became_something_else_on_PET-MAD": {"cyclo[C(CH2CH3)(O)CHCHCHCH]*": 1, "CH3CH2C(O)CHCHCCH* + H*": 1}, "formation_energy_eV": {"reaction": "7 CH4(g) + H2O(g) → CH3CH2C(O)CHCHCHCH* + 10.5 H2(g)", "rev-vdW-DF2": 3.84, "r²SCAN+rVV10": 4.34, "optB88-vdW": 3.89, "RPBE": 6.79, "range": "2.95 eV, 63% of their mean size (0.50 eV without RPBE)", "signs": "agree"}, "in_rev-vdW-DF2": {"bonded": "C to 3 Mo; H to 1 Mo; C to 1 Mo; C to 2 Mo (×3); O to 3 Mo", "bonds_to_the_slab_Å": {"C1–Mo(s)": [2.16, 2.27, 2.31], "H2–Mo(s)": [2.08], "C3–Mo(s)": [2.29], "C5–Mo(s)": [2.4, 2.66], "C7–Mo(s)": [2.2, 2.52], "C9–Mo(s)": [2.33, 2.46], "O10–Mo(s)": [2.2, 2.21, 2.24]}, "own_bonds_Å": {"C1–H2": 1.14, "C1–C3": 1.43, "C3–C5": 1.45, "C5–C7": 1.47, "C7–C9": 1.48, "C9–O10": 1.45, "C9–C11": 1.52, "C11–C14": 1.53}, "bader_charge_e": -2.05, "bader_charges_e": {"C1": -0.64, "C3": -0.14, "C5": -0.18, "C7": -0.32, "C9": 0.16, "O10": -1.1, "C11": 0.06, "C14": 0.03}, "work_function_eV": {"clean": 4.84, "with_it": 4.07}, "d_band_centre_of_the_bonded_atoms_when_clean_eV": -0.21, "largest_move_of_a_slab_atom_Å": 0.17, "wavenumbers_cm-1": "74 87 146 172 190 217 223 274 293 303 339 390 411 460 481 491 560 604 679 701 749 780 792 856 908 961 974 1039 1073 1094 1134 1188 1190 1227 1257 1292 1355 1356 1369 1414 1443 1453 2513 2698 2920 2946 2960 3011 3011 3018 3036", "poses_and_their_eV_above_it_on_the_structures_mesh": [["C to 3 Mo; H to 1 Mo; C to 1 Mo; C to 2 Mo (×3); O to 3 Mo", 0.0], ["C to 3 Mo; H to 1 Mo; C to 1 Mo; C to 2 Mo (×3); O to 3 Mo", 0.06], ["C to 3 Mo; C to 2 Mo (×3); C to 1 Mo; O to 2 Mo", 0.07], ["C to 3 Mo; C to 2 Mo (×3); C to 1 Mo; O to 3 Mo", 0.11], ["C to 3 Mo; H to 1 Mo; C to 1 Mo (×2); C to 2 Mo (×2); O to 2 Mo", 0.11]], "structure_Å": "C1 0.00 0.00 1.56; H2 0.03 1.04 2.04; C3 -0.85 -0.87 2.31; H4 -1.53 -0.45 3.06; C5 -0.81 -2.31 2.21; H6 -1.58 -2.82 2.79; C7 0.40 -3.09 1.92; H8 1.39 -2.63 2.19; C9 0.36 -4.57 1.94; O10 1.64 -5.04 1.47; C11 -0.15 -5.33 3.15; H12 -0.18 -6.41 2.91; H13 -1.20 -5.03 3.32; C14 0.71 -5.08 4.39; H15 0.33 -5.65 5.25; H16 0.71 -4.01 4.65; H17 1.75 -5.39 4.21; Mo(s) -1.64 -0.83 0.16; Mo(s) 1.25 -0.83 0.00; Mo(s) 0.15 1.71 0.08; Mo(s) -0.74 -3.39 0.07; Mo(s) 2.10 -3.35 0.08; Mo(s) 0.22 -5.94 0.05; Mo(s) 3.01 -6.06 0.06"}, "run_times": ["a search for a fragment's poses with the learned potential PET-MAD (81 atoms): 562 s on 16 vCPUs (AMD EPYC).", "relaxations with a learned potential, and not DFT (81 atoms): 27 s on one shared H100.", "rev-vdW-DF2 relaxation of a slab, 6 runs (64 to 81 atoms): 29 to 388 s each on 16 vCPUs (AMD EPYC, Intel Xeon).", "rev-vdW-DF2 single point on a slab, with a search for lower electronic states, 3 runs (64 to 81 atoms): 20 to 405 s each on 16 vCPUs (AMD EPYC, Intel Xeon).", "r²SCAN+rVV10 single point on a slab, with a search for lower electronic states, 2 runs (64 to 81 atoms): 166 to 271 s each on 16 vCPUs (AMD EPYC, Intel Xeon).", "optB88-vdW single point on a slab, with a search for lower electronic states, 2 runs (64 to 81 atoms): 41 to 218 s each on 16 vCPUs (AMD EPYC, Intel Xeon).", "RPBE single point on a slab, with a search for lower electronic states, 2 runs (64 to 81 atoms): 45 to 62 s each on 16 vCPUs (AMD EPYC).", "rev-vdW-DF2 force constants of an adsorbate by finite differences in the DFT code, 3 runs (81 atoms): 781 to 1,891 s each on 16 vCPUs (AMD EPYC, Intel Xeon)."]}